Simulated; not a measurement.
{"formula": "Ti7V6", "space_group": "R-3m", "property": "electric field gradients and quadrupole couplings", "method": {"name": "r²SCAN", "program": "dft", "known_error": "In our tests on 74 crystals, none a known magnet or with a U, 83 quadrupole couplings lay typically 10% from the measured ones, but small ones can be far off, and in four salts with nearly degenerate d orbitals Fe's Mössbauer splittings were mostly 1.6 to 3 times too large."}, "notes": ["The gradients are for atoms at rest. Vzz is the tensor's principal value of largest size. A coupling is the size of eQVzz/h, for the isotope's tabulated quadrupole moment Q (Stone, IAEA, INDC(NDS)-0833, 2021). A site's number counts its element's sites in the structure's order.", "The gradients are those of the magnetic state, whose order, uneven filling of the orbitals or slight distortion can give a site a gradient or an asymmetry that the structure's symmetry forbids. Where it makes a site's atoms differ, the largest is given. An NQR line leaves out the hyperfine field of that order, which would split it.", "The remaining notes are on the crystal's structure and ground state.", "r²SCAN can give a metal moments that are too large, or that the real one lacks, and can choose the wrong order."], "caution": "Some of these results are doubtful; see the notes after them.", "values": {"sites": {"Ti1": {"Vzz_1e21_V_per_m2": -2.99, "asymmetry": 0.0, "isotope": "49Ti", "quadrupole_coupling_size_MHz": 17.8, "highest_NQR_line_MHz": 3.82}, "Ti2": {"Vzz_1e21_V_per_m2": -3.08, "asymmetry": 0.0, "isotope": "49Ti", "quadrupole_coupling_size_MHz": 18.4, "highest_NQR_line_MHz": 3.94}, "Ti3": {"Vzz_1e21_V_per_m2": -1.22, "asymmetry": 0.0, "isotope": "49Ti", "quadrupole_coupling_size_MHz": 7.3, "highest_NQR_line_MHz": 1.56}, "Ti4": {"Vzz_1e21_V_per_m2": 6.79, "asymmetry": 0.0, "isotope": "49Ti", "quadrupole_coupling_size_MHz": 40.6, "highest_NQR_line_MHz": 8.69}, "V": {"Vzz_1e21_V_per_m2": -3.79, "asymmetry": 0.79, "Vzz_axis": "along c", "isotope": "51V", "quadrupole_coupling_size_MHz": 4.77, "highest_NQR_line_MHz": 0.954}}}, "structure": {"cell": {"a": 4.912, "c": 28.962}, "sites": [["Ti", "3a", 0, 0, 0], ["Ti", "6c", 0, 0, 0.1666], ["Ti", "6c", 0, 0, 0.3521], ["Ti", "6c", 0, 0, 0.4569], ["V", "18h", 0.1648, 0.8352, 0.7441]], "relaxed_in": "r²SCAN", "starting_structure": "a calculated one from the Open Quantum Materials Database"}, "ground_state": {"method": "r²SCAN", "program": "dft", "energy_above_hull_meV_per_atom": 152, "magnetic_order": "ferromagnetic"}, "notes_on_the_results": {"notes": ["By Löwdin's projections, V's d orbitals hold 4.13 electrons, and dxy + dx²−y² − (dxz + dyz)/2 − dz² is +0.15, with z along the axis of Vzz. These counts move charge from anions to cations, so they compare only between sites with like neighbours, and to about 0.03 electron. A positive imbalance makes Vzz more positive, but uneven p orbitals, which aren't counted, often outweigh it.", "At Ti1, Ti2, Ti3 and Ti4, a coarser mesh of k-points may change the gradient by up to a quarter, or by 0.04 × 10²¹ V/m² where it is small."]}, "run_times": {"this_property": ["r²SCAN single point with electric field gradients, 2 runs (13 atoms, spin-polarised): 38 s (500 k-points) and 68 s (1,323 k-points) on 16 vCPUs (Intel Xeon).", "r²SCAN single point (13 atoms, 500 k-points, spin-polarised): 39 s on 16 vCPUs (Intel Xeon).", "Together these used 39 vCPU-minutes."]}}